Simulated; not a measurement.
{"formula": "Y8GaGe3Se4", "space_group": "R-3m", "property": "optical response and colour of a metal", "method": {"name": "r²SCAN+rVV10", "program": "dft", "known_error": "In our tests on 21 metals, its reflectance near 633 nm missed the measured one by 4 percentage points in the median, but by 19 to 28 in copper, TiN and AuAl₂, and in an earlier test by 38 in VN."}, "notes": ["The spectrum is that of independent particles, without local fields or spin–orbit coupling. The free electrons' damping isn't calculated, but taken as 0.1 eV. The transitions between bands are smeared by 0.1 eV, and their lifetimes, which would smooth peaks and dips, are left out.", "A reflectance is a flat surface's at normal incidence, and the colour is that of its mirror reflection in daylight. They and ε are means over polarisations. The film is free-standing and has that mean ε, and the sunlight is AM1.5G. The sphere is far smaller than the wavelength, and a value for a range is a mean over photon energy.", "The lowest plasmon is taken as the first energy at which ε₁ rises through zero with an ε₂ under 2, or under 5 if that zero is sharp. The strongest peak of energy loss can lie far higher. Over 8 eV ε₁ often grazes zero, so the plasmon can be many eV wide, and another zero could have counted. Its energy hasn't been tested against measurement."], "structure": {"cell": {"a": 8.169, "c": 20.545}, "sites": [["Y", "6c", 0, 0, 0.2551], ["Y", "18h", 0.1656, 0.8344, 0.5861], ["Ga", "3a", 0, 0, 0], ["Ge", "9e", 0.5, 0, 0], ["Se", "3b", 0, 0, 0.5], ["Se", "9d", 0.5, 0, 0.5]], "relaxed_in": "r²SCAN+rVV10", "starting_structure": "a calculated one from the Alexandria database"}, "values": {"unscreened_plasma_energy_of_free_electrons_eV": 2.04, "least_unscreened_plasma_energy_over_polarisations_eV": 1.48, "polarisation_of_plasmon_and_onset": "across c", "lowest_plasmon_eV": 15.64, "interband_onset_eV": null, "reflectance_percent": {"450 nm": 33, "550 nm": 33, "633 nm": 35, "650 nm": 36}, "permittivity_at_633_nm": {"ε1": 3.6, "ε2": 8.9}, "interband_ε2": {"0.5 eV": 39, "0.75 eV": 18, "1 eV": 14, "1.25 eV": 13, "1.5 eV": 12, "2 eV": 8.7, "3 eV": 7.8, "5 eV": 7.1}, "colour_CIELAB": {"L*": 65, "a*": 1, "b*": 2, "C*": 2}, "sunlight_absorbed_by_an_opaque_piece_percent": 59, "daylight_through_a_10_nm_film_percent": 45, "width_of_hyperbolic_range_eV": 0.0, "absorption_of_a_small_sphere_in_water_um2_per_um3": {"400 to 700 nm": 17, "700 to 1350 nm": 8.9}, "mean_interband_ε2_from_800_to_2500_nm": 17}, "ground_state": {"method": "r²SCAN+rVV10", "program": "dft", "energy_above_hull_meV_per_atom": 62, "magnetic_order": "none"}, "notes_on_the_results": {"notes": ["The free electrons' plasma energy is 2.04 eV (2.3 across c and 1.5 along c). The plasmon is given for light polarised across c, where the crystal conducts best. That polarisation's ε₁ first rises through zero at 1.15 eV, but with an ε₂ of 13 that is too damped to count as a plasmon. The lowest zero that is sharp, or has little loss, is the plasmon at 15.64 eV.", "Up to 8 eV, the mean ε₂ of the transitions between bands has a local peak of 8.2 at 6.0 eV. For light polarised across c, the ε₂ of the transitions between bands is already over 1 at 0.3 eV, the lowest energy that is looked at, so no onset is given. A clear window, in which it stays under 1 just above the plasmon, is looked for only where the plasmon lies under 5 eV.", "At 633 nm, depending on the polarisation, it reflects 34% across c and 38% along c, a contrast of 4 points.", "The absorption of a small sphere of it in water has no strong, clear peak between 0.5 and 5 eV, but rises to 48 μm² per μm³ by 5 eV. The sphere's plasmon needs ε₁ near −3.5 and a small ε₂.", "From 6.03 eV to 7.05 eV, ε₁ is negative for one polarisation and positive for another, and that is the widest of several such stretches. But to count as hyperbolic it has to be larger in size than ε₂ in both, and no such range is 0.05 eV wide. Within that stretch it comes nearest at 6.66 eV, where ε is −1.3 + 7.1i across c and 1.2 + 6.8i along c."]}, "run_times": {"this_property": ["r²SCAN+rVV10 single point with independent-particle optics (16 atoms, 196 k-points, 254 bands, k·p interpolation between the k-points): 62 s on 16 vCPUs (Intel Xeon)."]}}